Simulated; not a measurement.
{"formula": "Cs2LiCdBr5", "space_group": "Cmc2_1", "property": "spin–orbit splittings at the band edges", "method": {"name": "r²SCAN with spin–orbit coupling", "program": "dft", "known_error": "In our tests on 11 semiconductors with no atom heavier than tellurium, r²SCAN's split-off energies were typically 5% under the measured ones (in Carrier and Wei, arXiv:cond-mat/0403409), while its gaps are usually too narrow, and its spin splittings have had only one test against measurement (Sakano et al., arXiv:1205.3005)."}, "notes": ["The bands, and so the gap, were made self-consistent with spin–orbit coupling, with no atom moved.", "The remaining notes are on the crystal's structure and ground state.", "The gap of a halide in r²SCAN+rVV10 is typically 25 to 35% too narrow, by our tests."], "values": {"r²SCAN_gap_without_the_coupling_eV": 3.46, "r²SCAN_gap_with_the_coupling_eV": 3.37, "valence_top_at": "Γ", "conduction_bottom_at": "Γ", "valence_spin_splitting_meV": 0, "valence_spin_splitting_coefficient_α_eV_Å": 0.05, "conduction_spin_splitting_meV": 0, "conduction_spin_splitting_coefficient_α_eV_Å": "under 0.05"}, "structure": {"cell": {"a": 4.354, "b": 20.413, "c": 14.1}, "sites": [["Cs", "4a", 0, 0.1103, 0], ["Cs", "4a", 0, 0.1303, 0.3853], ["Li", "4a", 0, 0.4282, 0.2423], ["Cd", "4a", 0, 0.2094, 0.6716], ["Br", "4a", 0, 0.0751, 0.6478], ["Br", "4a", 0, 0.2833, 0.0426], ["Br", "4a", 0, 0.3081, 0.3079], ["Br", "4a", 0, 0.3389, 0.6905], ["Br", "4a", 0, 0.4969, 0.3828]], "relaxed_in": "r²SCAN+rVV10", "starting_structure": "a calculated one from the Alexandria database"}, "ground_state": {"method": "r²SCAN+rVV10", "program": "dft", "energy_above_hull_meV_per_atom": 32, "magnetic_order": "none"}, "notes_on_the_results": {"notes": ["Without the coupling, neither edge is a threefold level that lies clear of the other bands, so no split-off energy is given.", "Spins at the valence edge: the band's two branches lie within 1 meV of each other. Near Γ they part by 2αk, with a linear coefficient α of 0.05 eV Å along [1 0 0], under 0.05 along [0 1 0], and next to nothing at right angles to both. The spins mix Rashba's pattern with Dresselhaus's. Their component along any one axis makes up at most 89% of their squared length, with each direction of k weighted by its splitting squared. But the spin–orbit field that splits the branches keeps less to one axis than the spins do, since they follow it more fully along some axes than along others. The field's share, which is the largest α² over the sum of α² along α's three principal axes, is 86%, and counts as the overall share. Rashba's pattern makes up 81% of the spins' squared length, with the same weights.", "Spins at the conduction edge: the band's two branches lie within 1 meV of each other. Near Γ they have no splitting that is linear in k, or one with a coefficient under 0.05 eV Å. The fit gives about 0.010, which is too small to be resolved here."]}, "run_times": {"this_property": ["r²SCAN single point (18 atoms, 20 k-points): 30 s on 4 vCPUs (Intel Xeon).", "r²SCAN single point (18 atoms, 81 k-points): 7 s on 16 vCPUs (AMD EPYC).", "r²SCAN single point with band energies (18 atoms, 20 k-points, bands at 26 k-points): 18 s on 16 vCPUs (Intel Xeon).", "r²SCAN single point with band energies (18 atoms, 20 k-points, bands at 9 k-points): 32 s on 4 vCPUs (Intel Xeon).", "r²SCAN+SOC single point with band energies (18 atoms, 20 k-points, with a search for the band edges over many further k-points): 3.2 min on 16 vCPUs (Intel Xeon).", "Together these used 62 vCPU-minutes."]}}